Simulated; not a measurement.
{"material": "amorphous Al₁O₁.₂₉N₀.₁₄ on SiGe", "family": "amorphous insulators on silicon, germanium and other cubic channels", "design": {"channel": "SiGe", "host": "Al", "guest": null, "share": 0.1, "nitrogen": 0.1}, "what": "one periodic stack of amorphous Al₁O₁.₂₉N₀.₁₄ and SiGe(001), with two interfaces", "formula": "Al60Ge44N10O91Si44", "method": "A stack is periodic, with two abrupt interfaces on SiGe(001), and has no native oxide, interlayer, hydrogen or fixed charge. The insulator has just enough extra anions to take the electrons of the faces' cut bonds. The channel is an unstrained, ordered cell of eight atoms, and not a random alloy. The insulator was melted and quenched between the faces by the learned potential PET-MAD, with every mass set to 25 u, under restraints that keep the channel whole, its back bonds free of anions, the anions apart and the film unpolarised. Then r²SCAN relaxed it for up to about eight steps at one k-point, with the channel's inner planes held, and lined up the two sides by the potentials at their atoms. The insulator's edges are medians over 6 cells of the glass alone, which PET-MAD quenched and r²SCAN relaxed. They are from PBE0 with 1/ε∞ of exact exchange, in one snapshot of PET-MAD's zero-point and 300 K vibrations. The channel's edges are HSE06's at r²SCAN's lattice, with the valence edge raised as spin–orbit coupling raises r²SCAN's. The code is our DFT code, but for the channel's lattice and spin–orbit shift and the glass's ε∞, which are VASP's.", "check_against_measurements": {"summary": "This method failed its check, against internal photoemission from one group on 12 channels and photoemission from seven groups on silicon. Between channels, a change in the insulator's conduction edge over the channel's valence edge was 0.68 eV off (root mean square), where 0.5 was allowed and predicting no change gives 0.70. A change of insulator was 0.69 eV off for electrons, against 0.64, and 0.87 for holes, against 0.92. Without silica, both were about twice as far off as predicting no change. Against internal photoemission, the conduction edges of insulators other than silica lay 0.5 eV too low on silicon, on average, and 0.5 eV too high on germanium. Barriers for holes were 0.7 eV too high on average, and Al₂O₃'s and HfO₂'s on silicon 0.9 to 2.3 eV too high. Nine of the alloy channels weren't compared, SiGe among them. The channel's gap, which the barrier for electrons subtracts, is unchecked, as are the density, the permittivity and the bonds.", "properties": {}}, "caveats": ["The potential feels no long-range field, and it sets where the ions near the interface end up, and so the interface's dipole. Melting eight pairs again in r²SCAN moved their mean barriers by up to 0.7 eV, and the standard errors leave that out.", "A stack has a gap if r²SCAN gives it over 0.3 eV at its one k-point. The others are averaged in, and the mean is unsound if they are the majority.", "By our own rule, a cell is partly crystallised if its cations' strongest Bragg peak is over half a perfect crystal's. Glassy ones have 0.15 to 0.4 of it, and some lie between.", "The hybrid's gaps of these glasses can miss those of real films by about 2 eV either way. Silica's is 9.9 eV against a measured 8.9 (Afanas'ev and Stesmans, 2000)."], "this_stack": {"electron_barrier_ev": 2.733, "hole_barrier_ev": 2.865, "r2scan_gap_at_one_k_point_ev": 0.633}, "mean_of_all_stacks": {"electron_barrier_ev": 2.255, "hole_barrier_ev": 3.343, "percent_with_a_gap": 80.0}, "partly_crystallised": false, "strongest_bragg_peak_of_the_cations": 0.214, "mean_atom_of_the_channel_faces": {"bonds_to_insulator_anions": 1.938, "bonds_to_insulator_cations": 0.188, "bonds_along_the_face": 0.0, "share_with_under_four_bonds": 0.062}, "largest_force_left_ev_angstrom": 0.039, "quench_ps": 13.8, "structure_from_learned_potential": {"lattice_angstrom": [[11.106, 0.0, 0.0], [0.0, 11.106, 0.0], [0.0, 0.0, 31.251]], "sites_fractional": [["Si", 0.0169, 0.0082, 0.4487], ["Ge", 0.2296, 0.2128, 0.4437], ["Si", 0.9829, 0.486, 0.4434], ["Ge", 0.2533, 0.7711, 0.4406], ["Si", 0.4797, 0.9778, 0.4478], ["Ge", 0.7807, 0.287, 0.4425], ["Si", 0.5113, 0.5227, 0.4451], ["Ge", 0.7097, 0.725, 0.4446], ["Si", 0.12, 0.3717, 0.4025], ["Ge", 0.3827, 0.1165, 0.3995], ["Si", 0.1121, 0.8811, 0.398], ["Ge", 0.3798, 0.6274, 0.3988], ["Si", 0.6219, 0.3847, 0.4011], ["Ge", 0.8786, 0.1204, 0.4043], ["Si", 0.6105, 0.8718, 0.4004], ["Ge", 0.8696, 0.6233, 0.4011], ["Si", 0.0018, 0.2474, 0.3569], ["Ge", 0.2469, 0.9997, 0.3547], ["Si", 0.9978, 0.7464, 0.3563], ["Ge", 0.2454, 0.4984, 0.3573], ["Si", 0.5049, 0.2507, 0.3572], ["Ge", 0.7436, 0.9997, 0.3584], ["Si", 0.5001, 0.7508, 0.3538], ["Ge", 0.7465, 0.5017, 0.3546], ["Si", 0.1223, 0.125, 0.311], ["Ge", 0.3778, 0.375, 0.311], ["Si", 0.1223, 0.625, 0.311], ["Ge", 0.3778, 0.875, 0.311], ["Si", 0.6223, 0.125, 0.311], ["Ge", 0.8778, 0.375, 0.311], ["Si", 0.6223, 0.625, 0.311], ["Ge", 0.8778, 0.875, 0.311], ["Si", 0.0027, 0.0, 0.2665], ["Ge", 0.2472, 0.25, 0.2665], ["Si", 0.0027, 0.5, 0.2665], ["Ge", 0.2472, 0.75, 0.2665], ["Si", 0.5027, 0.0, 0.2665], ["Ge", 0.7472, 0.25, 0.2665], ["Si", 0.5027, 0.5, 0.2665], ["Ge", 0.7472, 0.75, 0.2665], ["Si", 0.1223, 0.375, 0.2221], ["Ge", 0.3778, 0.125, 0.2221], ["Si", 0.1223, 0.875, 0.2221], ["Ge", 0.3778, 0.625, 0.2221], ["Si", 0.6223, 0.375, 0.2221], ["Ge", 0.8778, 0.125, 0.2221], ["Si", 0.6223, 0.875, 0.2221], ["Ge", 0.8778, 0.625, 0.2221], ["Si", 0.0027, 0.25, 0.1777], ["Ge", 0.2472, 0.0, 0.1777], ["Si", 0.0027, 0.75, 0.1777], ["Ge", 0.2472, 0.5, 0.1777], ["Si", 0.5027, 0.25, 0.1777], ["Ge", 0.7472, 0.0, 0.1777], ["Si", 0.5027, 0.75, 0.1777], ["Ge", 0.7472, 0.5, 0.1777], ["Si", 0.1223, 0.125, 0.1333], ["Ge", 0.3778, 0.375, 0.1333], ["Si", 0.1223, 0.625, 0.1333], ["Ge", 0.3778, 0.875, 0.1333], ["Si", 0.6223, 0.125, 0.1333], ["Ge", 0.8778, 0.375, 0.1333], ["Si", 0.6223, 0.625, 0.1333], ["Ge", 0.8778, 0.875, 0.1333], ["Si", 0.0023, 0.0045, 0.0882], ["Ge", 0.2458, 0.2544, 0.0864], ["Si", 0.0014, 0.5077, 0.0887], ["Ge", 0.2572, 0.7434, 0.0893], ["Si", 0.5011, 0.0037, 0.0903], ["Ge", 0.7537, 0.2425, 0.0893], ["Si", 0.5135, 0.4917, 0.0881], ["Ge", 0.7536, 0.7473, 0.0862], ["Si", 0.1236, 0.3927, 0.0436], ["Ge", 0.3922, 0.1377, 0.0438], ["Si", 0.1315, 0.879, 0.0493], ["Ge", 0.4025, 0.6259, 0.0445], ["Si", 0.6385, 0.3668, 0.0441], ["Ge", 0.8883, 0.1342, 0.0408], ["Si", 0.6307, 0.8902, 0.0478], ["Ge", 0.8942, 0.6325, 0.0388], ["Si", 0.9984, 0.2804, 0.9981], ["Ge", 0.2696, 0.9888, 0.0027], ["Si", 0.0352, 0.7638, 0.9976], ["Ge", 0.2386, 0.5464, 0.0012], ["Si", 0.5279, 0.2395, 0.9972], ["Ge", 0.7307, 0.0288, 0.9985], ["Si", 0.5091, 0.7776, 0.0038], ["Ge", 0.7879, 0.4707, 0.9998], ["O", 0.0542, 0.334, 0.8915], ["O", 0.8314, 0.3825, 0.7736], ["O", 0.699, 0.7091, 0.5681], ["O", 0.1311, 0.595, 0.5634], ["Al", 0.7257, 0.9354, 0.8114], ["Al", 0.1801, 0.3766, 0.8487], ["Al", 0.2009, 0.9645, 0.889], ["N", 0.2117, 0.0705, 0.7115], ["Al", 0.8598, 0.108, 0.8632], ["Al", 0.9224, 0.6313, 0.7153], ["O", 0.8186, 0.9356, 0.5662], ["Al", 0.6189, 0.1237, 0.7643], ["O", 0.8315, 0.9526, 0.8528], ["O", 0.9266, 0.2047, 0.8305], ["O", 0.0348, 0.9409, 0.7872], ["Al", 0.2897, 0.624, 0.6521], ["O", 0.5914, 0.0256, 0.82], ["O", 0.0467, 0.2001, 0.7539], ["Al", 0.4024, 0.4086, 0.9249], ["O", 0.5654, 0.9526, 0.6232], ["O", 0.9837, 0.8627, 0.9649], ["O", 0.3142, 0.2146, 0.4947], ["Al", 0.6696, 0.7404, 0.7419], ["Al", 0.9175, 0.9163, 0.9161], ["Al", 0.1598, 0.0238, 0.6027], ["Al", 0.298, 0.4512, 0.7285], ["O", 0.1677, 0.8299, 0.715], ["Al", 0.8374, 0.627, 0.5726], ["O", 0.1977, 0.1211, 0.886], ["O", 0.9514, 0.7473, 0.68], ["Al", 0.8591, 0.857, 0.5222], ["O", 0.4578, 0.118, 0.7588], ["O", 0.9691, 0.6837, 0.837], ["O", 0.2861, 0.5123, 0.9451], ["N", 0.1594, 0.6833, 0.9758], ["Al", 0.3845, 0.1098, 0.709], ["O", 0.4112, 0.4477, 0.4711], ["O", 0.1536, 0.3917, 0.7099], ["O", 0.669, 0.8707, 0.7074], ["O", 0.6983, 0.5379, 0.9611], ["Al", 0.4382, 0.4781, 0.5891], ["O", 0.7718, 0.5709, 0.6249], ["Al", 0.1768, 0.7194, 0.7537], ["O", 0.7158, 0.1601, 0.882], ["Al", 0.4162, 0.3379, 0.5099], ["O", 0.0257, 0.1206, 0.6222], ["O", 0.734, 0.8045, 0.4926], ["O", 0.4766, 0.1764, 0.663], ["O", 0.7953, 0.0042, 0.648], ["O", 0.0178, 0.5731, 0.9152], ["O", 0.8344, 0.7732, 0.9087], ["O", 0.3306, 0.2767, 0.7275], ["Al", 0.0613, 0.0336, 0.7432], ["O", 0.2976, 0.0177, 0.6314], ["O", 0.2731, 0.723, 0.9], ["Al", 0.6218, 0.6159, 0.6079], ["O", 0.4382, 0.3163, 0.9678], ["O", 0.9527, 0.0804, 0.909], ["Al", 0.0774, 0.6654, 0.5203], ["Al", 0.8984, 0.6457, 0.8858], ["O", 0.9231, 0.4864, 0.686], ["O", 0.2934, 0.3431, 0.8915], ["N", 0.9024, 0.3734, 0.9698], ["O", 0.1805, 0.1607, 0.5723], ["O", 0.5534, 0.7013, 0.6522], ["O", 0.5302, 0.5729, 0.5597], ["Al", 0.0664, 0.5706, 0.8108], ["Al", 0.7706, 0.0092, 0.7074], ["O", 0.5783, 0.922, 0.8961], ["O", 0.5298, 0.6621, 0.7336], ["Al", 0.4785, 0.9864, 0.8583], ["O", 0.5872, 0.7562, 0.9619], ["O", 0.939, 0.0137, 0.7066], ["O", 0.123, 0.1018, 0.4638], ["O", 0.4402, 0.6933, 0.8224], ["Al", 0.3264, 0.8442, 0.5216], ["Al", 0.2701, 0.788, 0.9517], ["O", 0.0423, 0.6313, 0.7579], ["N", 0.6133, 0.1296, 0.9738], ["O", 0.3326, 0.9163, 0.8571], ["Al", 0.3305, 0.2038, 0.8698], ["O", 0.0527, 0.5742, 0.4753], ["Al", 0.4469, 0.067, 0.6212], ["Al", 0.4462, 0.588, 0.7756], ["Al", 0.2689, 0.9223, 0.68], ["Al", 0.584, 0.6951, 0.5266], ["O", 0.466, 0.7961, 0.5333], ["O", 0.5314, 0.4501, 0.8985], ["O", 0.2073, 0.7533, 0.4971], ["O", 0.093, 0.3604, 0.5412], ["N", 0.7434, 0.3022, 0.6398], ["O", 0.0775, 0.9062, 0.6327], ["O", 0.3468, 0.3811, 0.5575], ["Al", 0.9551, 0.003, 0.6502], ["O", 0.3796, 0.8453, 0.9884], ["O", 0.6704, 0.7899, 0.7992], ["O", 0.2298, 0.9414, 0.9444], ["Al", 0.4187, 0.2751, 0.7784], ["Al", 0.1775, 0.5909, 0.9106], ["Al", 0.6794, 0.4156, 0.768], ["O", 0.4062, 0.4354, 0.7717], ["O", 0.7838, 0.6412, 0.738], ["Al", 0.564, 0.1354, 0.5322], ["Al", 0.0711, 0.1867, 0.9132], ["O", 0.0656, 0.8863, 0.879], ["O", 0.6719, 0.1439, 0.7104], ["O", 0.1366, 0.6035, 0.667], ["Al", 0.5461, 0.8562, 0.67], ["O", 0.1838, 0.5409, 0.8549], ["O", 0.2472, 0.9602, 0.547], ["Al", 0.0389, 0.8339, 0.8259], ["N", 0.6386, 0.4241, 0.7073], ["Al", 0.6746, 0.8053, 0.9187], ["O", 0.2928, 0.2626, 0.8185], ["Al", 0.1747, 0.2328, 0.7223], ["Al", 0.9409, 0.3817, 0.5269], ["Al", 0.191, 0.4555, 0.5749], ["O", 0.0913, 0.205, 0.9681], ["N", 0.8999, 0.3735, 0.4679], ["O", 0.102, 0.3775, 0.6205], ["O", 0.3739, 0.5309, 0.6879], ["O", 0.2846, 0.606, 0.7573], ["Al", 0.2922, 0.1132, 0.5391], ["O", 0.6063, 0.5403, 0.7996], ["Al", 0.6221, 0.2664, 0.6773], ["Al", 0.6628, 0.5266, 0.9077], ["N", 0.5944, 0.2738, 0.7946], ["Al", 0.9429, 0.4282, 0.9157], ["O", 0.8187, 0.503, 0.8879], ["O", 0.6422, 0.6739, 0.883], ["O", 0.5433, 0.4828, 0.6315], ["Al", 0.6017, 0.6716, 0.8294], ["N", 0.4756, 0.1393, 0.8812], ["O", 0.1827, 0.7593, 0.8109], ["O", 0.3588, 0.895, 0.4638], ["Al", 0.5341, 0.5501, 0.686], ["O", 0.4354, 0.1121, 0.5658], ["O", 0.5426, 0.0377, 0.4886], ["N", 0.5997, 0.6232, 0.4708], ["O", 0.7526, 0.0211, 0.7662], ["O", 0.271, 0.7792, 0.649], ["Al", 0.5986, 0.1987, 0.8457], ["O", 0.7549, 0.9627, 0.9435], ["O", 0.9039, 0.2542, 0.561], ["O", 0.5605, 0.2819, 0.5155], ["Al", 0.775, 0.4491, 0.6643], ["Al", 0.7723, 0.2416, 0.59], ["O", 0.9399, 0.7282, 0.5411], ["O", 0.0683, 0.4092, 0.8071], ["Al", 0.055, 0.251, 0.5868], ["Al", 0.0984, 0.7659, 0.6636], ["O", 0.6755, 0.1248, 0.573], ["Al", 0.6251, 0.0712, 0.9188], ["Al", 0.9548, 0.2988, 0.7879], ["O", 0.8564, 0.4952, 0.5466], ["O", 0.3049, 0.5349, 0.6083], ["Al", 0.7123, 0.9842, 0.6007], ["Al", 0.3104, 0.7557, 0.845], ["O", 0.9578, 0.933, 0.4864], ["Al", 0.0707, 0.4586, 0.6675], ["O", 0.4251, 0.9426, 0.6942]]}, "structure_after_r2scan": {"lattice_angstrom": [[11.106, 0.0, 0.0], [0.0, 11.106, 0.0], [0.0, 0.0, 31.251]], "sites_fractional": [["Si", 0.0164, 0.0061, 0.4482], ["Ge", 0.2269, 0.2127, 0.4431], ["Si", 0.9812, 0.485, 0.4424], ["Ge", 0.2507, 0.7694, 0.4399], ["Si", 0.4761, 0.9745, 0.4469], ["Ge", 0.7841, 0.2899, 0.4378], ["Si", 0.5091, 0.5223, 0.4452], ["Ge", 0.7078, 0.7245, 0.4448], ["Si", 0.1196, 0.3713, 0.4022], ["Ge", 0.3807, 0.1177, 0.3997], ["Si", 0.1105, 0.878, 0.3978], ["Ge", 0.3762, 0.626, 0.3991], ["Si", 0.6198, 0.3849, 0.4007], ["Ge", 0.875, 0.1154, 0.404], ["Si", 0.6088, 0.8676, 0.4004], ["Ge", 0.867, 0.6233, 0.4014], ["Si", 0.9997, 0.2465, 0.3569], ["Ge", 0.2461, 0.998, 0.3546], ["Si", 0.9955, 0.7449, 0.3558], ["Ge", 0.2444, 0.4968, 0.3565], ["Si", 0.5036, 0.25, 0.3567], ["Ge", 0.7409, 0.9962, 0.3576], ["Si", 0.497, 0.7489, 0.3536], ["Ge", 0.7463, 0.5012, 0.3541], ["Si", 0.1223, 0.125, 0.311], ["Ge", 0.3778, 0.375, 0.311], ["Si", 0.1223, 0.625, 0.311], ["Ge", 0.3778, 0.875, 0.311], ["Si", 0.6223, 0.125, 0.311], ["Ge", 0.8778, 0.375, 0.311], ["Si", 0.6223, 0.625, 0.311], ["Ge", 0.8778, 0.875, 0.311], ["Si", 0.0027, 0.0, 0.2665], ["Ge", 0.2472, 0.25, 0.2665], ["Si", 0.0027, 0.5, 0.2665], ["Ge", 0.2472, 0.75, 0.2665], ["Si", 0.5027, 0.0, 0.2665], ["Ge", 0.7472, 0.25, 0.2665], ["Si", 0.5027, 0.5, 0.2665], ["Ge", 0.7472, 0.75, 0.2665], ["Si", 0.1223, 0.375, 0.2221], ["Ge", 0.3778, 0.125, 0.2221], ["Si", 0.1223, 0.875, 0.2221], ["Ge", 0.3778, 0.625, 0.2221], ["Si", 0.6223, 0.375, 0.2221], ["Ge", 0.8778, 0.125, 0.2221], ["Si", 0.6223, 0.875, 0.2221], ["Ge", 0.8778, 0.625, 0.2221], ["Si", 0.0027, 0.25, 0.1777], ["Ge", 0.2472, 0.0, 0.1777], ["Si", 0.0027, 0.75, 0.1777], ["Ge", 0.2472, 0.5, 0.1777], ["Si", 0.5027, 0.25, 0.1777], ["Ge", 0.7472, 0.0, 0.1777], ["Si", 0.5027, 0.75, 0.1777], ["Ge", 0.7472, 0.5, 0.1777], ["Si", 0.1223, 0.125, 0.1333], ["Ge", 0.3778, 0.375, 0.1333], ["Si", 0.1223, 0.625, 0.1333], ["Ge", 0.3778, 0.875, 0.1333], ["Si", 0.6223, 0.125, 0.1333], ["Ge", 0.8778, 0.375, 0.1333], ["Si", 0.6223, 0.625, 0.1333], ["Ge", 0.8778, 0.875, 0.1333], ["Si", 0.002, 0.0033, 0.0884], ["Ge", 0.245, 0.2529, 0.0867], ["Si", 0.0005, 0.5074, 0.0883], ["Ge", 0.2574, 0.7427, 0.0893], ["Si", 0.4995, 0.0034, 0.0902], ["Ge", 0.754, 0.2405, 0.0893], ["Si", 0.5127, 0.4905, 0.0882], ["Ge", 0.7531, 0.7465, 0.0867], ["Si", 0.121, 0.3878, 0.0434], ["Ge", 0.3864, 0.1338, 0.0428], ["Si", 0.1268, 0.8733, 0.0492], ["Ge", 0.3993, 0.6212, 0.0437], ["Si", 0.6353, 0.3625, 0.0443], ["Ge", 0.886, 0.129, 0.0399], ["Si", 0.6274, 0.8862, 0.0481], ["Ge", 0.8879, 0.629, 0.0377], ["Si", 0.9949, 0.2765, 0.9978], ["Ge", 0.2685, 0.9773, 0.0027], ["Si", 0.0307, 0.7585, 0.9978], ["Ge", 0.234, 0.5407, 0.001], ["Si", 0.5244, 0.2355, 0.9974], ["Ge", 0.7251, 0.0236, 0.9984], ["Si", 0.5067, 0.7726, 0.0041], ["Ge", 0.782, 0.4644, 0.9994], ["O", 0.0481, 0.3274, 0.8914], ["O", 0.8241, 0.3735, 0.774], ["O", 0.6893, 0.7006, 0.5658], ["O", 0.1298, 0.5892, 0.5621], ["Al", 0.7175, 0.9274, 0.8115], ["Al", 0.1738, 0.3686, 0.8485], ["Al", 0.1938, 0.9568, 0.8893], ["N", 0.2036, 0.0621, 0.7108], ["Al", 0.8521, 0.1004, 0.8635], ["Al", 0.9145, 0.6254, 0.7148], ["O", 0.8165, 0.9265, 0.5675], ["Al", 0.612, 0.1159, 0.764], ["O", 0.8225, 0.9455, 0.8531], ["O", 0.9204, 0.1963, 0.8309], ["O", 0.026, 0.9319, 0.7864], ["Al", 0.2814, 0.6144, 0.6528], ["O", 0.5837, 0.0183, 0.8207], ["O", 0.0392, 0.1915, 0.7541], ["Al", 0.3967, 0.4024, 0.9244], ["O", 0.5582, 0.945, 0.6225], ["O", 0.9786, 0.8549, 0.9644], ["O", 0.3102, 0.2115, 0.4944], ["Al", 0.6605, 0.7341, 0.7419], ["Al", 0.9111, 0.9089, 0.916], ["Al", 0.1523, 0.0192, 0.6027], ["Al", 0.2908, 0.4411, 0.7286], ["O", 0.1618, 0.8202, 0.7146], ["Al", 0.8296, 0.6223, 0.5708], ["O", 0.1907, 0.1131, 0.8864], ["O", 0.9441, 0.7401, 0.6791], ["Al", 0.8609, 0.8562, 0.522], ["O", 0.4515, 0.1098, 0.758], ["O", 0.9641, 0.6758, 0.8368], ["O", 0.2812, 0.5066, 0.9448], ["N", 0.1539, 0.6767, 0.9765], ["Al", 0.3759, 0.1018, 0.7088], ["O", 0.4108, 0.4449, 0.4711], ["O", 0.1459, 0.3822, 0.7093], ["O", 0.6596, 0.8642, 0.7074], ["O", 0.6881, 0.5261, 0.9607], ["Al", 0.4289, 0.4693, 0.59], ["O", 0.765, 0.5636, 0.623], ["Al", 0.1698, 0.71, 0.7533], ["O", 0.7083, 0.1525, 0.8822], ["Al", 0.4136, 0.3343, 0.5095], ["O", 0.0146, 0.1118, 0.6202], ["O", 0.7408, 0.812, 0.4896], ["O", 0.4692, 0.1681, 0.6628], ["O", 0.7866, 0.9973, 0.6481], ["O", 0.0127, 0.5667, 0.915], ["O", 0.8284, 0.7658, 0.9086], ["O", 0.3221, 0.2676, 0.7279], ["Al", 0.0535, 0.0256, 0.7428], ["O", 0.291, 0.0085, 0.6306], ["O", 0.2649, 0.716, 0.8996], ["Al", 0.6141, 0.6086, 0.6074], ["O", 0.4367, 0.3132, 0.9676], ["O", 0.9456, 0.0727, 0.9092], ["Al", 0.0736, 0.6609, 0.5199], ["Al", 0.8927, 0.6386, 0.8854], ["O", 0.9138, 0.4803, 0.6856], ["O", 0.2865, 0.3357, 0.8919], ["N", 0.8977, 0.3685, 0.9698], ["O", 0.1772, 0.1593, 0.5742], ["O", 0.548, 0.6947, 0.6519], ["O", 0.5176, 0.5655, 0.5598], ["Al", 0.0591, 0.5611, 0.8101], ["Al", 0.763, 0.0022, 0.7075], ["O", 0.5709, 0.9143, 0.8971], ["O", 0.5218, 0.6543, 0.7336], ["Al", 0.4717, 0.978, 0.859], ["O", 0.5845, 0.7478, 0.9625], ["O", 0.931, 0.0068, 0.7062], ["O", 0.1203, 0.1028, 0.4622], ["O", 0.4328, 0.6842, 0.8224], ["Al", 0.3182, 0.8441, 0.5209], ["Al", 0.2641, 0.7797, 0.9514], ["O", 0.0347, 0.6229, 0.7575], ["N", 0.6087, 0.1246, 0.974], ["O", 0.3258, 0.9083, 0.8576], ["Al", 0.3236, 0.1961, 0.8702], ["O", 0.0501, 0.5726, 0.4745], ["Al", 0.4397, 0.0594, 0.621], ["Al", 0.4384, 0.5788, 0.7755], ["Al", 0.2607, 0.9138, 0.6793], ["Al", 0.5691, 0.6859, 0.5271], ["O", 0.4563, 0.7917, 0.5325], ["O", 0.5243, 0.443, 0.8969], ["O", 0.2024, 0.7505, 0.496], ["O", 0.0872, 0.3536, 0.5406], ["N", 0.7356, 0.2951, 0.6391], ["O", 0.0724, 0.9004, 0.6332], ["O", 0.3409, 0.3746, 0.5567], ["Al", 0.9468, 0.9948, 0.6497], ["O", 0.3772, 0.8395, 0.9872], ["O", 0.6614, 0.7823, 0.7992], ["O", 0.2238, 0.9343, 0.945], ["Al", 0.4125, 0.2662, 0.7784], ["Al", 0.1719, 0.5825, 0.9096], ["Al", 0.672, 0.4063, 0.768], ["O", 0.4007, 0.4261, 0.7715], ["O", 0.777, 0.6383, 0.7378], ["Al", 0.5582, 0.1293, 0.5321], ["Al", 0.0637, 0.1798, 0.9128], ["O", 0.0588, 0.879, 0.8787], ["O", 0.6659, 0.1374, 0.7104], ["O", 0.1285, 0.5951, 0.6676], ["Al", 0.5383, 0.8492, 0.6695], ["O", 0.1774, 0.533, 0.8543], ["O", 0.2388, 0.9603, 0.5456], ["Al", 0.0329, 0.8264, 0.8253], ["N", 0.6321, 0.4167, 0.7071], ["Al", 0.6693, 0.7985, 0.9186], ["O", 0.2868, 0.2545, 0.8189], ["Al", 0.1669, 0.2236, 0.7222], ["Al", 0.936, 0.3759, 0.526], ["Al", 0.1831, 0.4483, 0.5747], ["O", 0.0855, 0.1997, 0.9675], ["N", 0.9005, 0.3692, 0.4662], ["O", 0.0896, 0.3718, 0.62], ["O", 0.3671, 0.5225, 0.6884], ["O", 0.276, 0.5955, 0.7578], ["Al", 0.286, 0.1133, 0.5397], ["O", 0.5994, 0.532, 0.7993], ["Al", 0.6157, 0.2591, 0.6773], ["Al", 0.6558, 0.5187, 0.907], ["N", 0.5873, 0.2647, 0.7947], ["Al", 0.9374, 0.4219, 0.9156], ["O", 0.8127, 0.4963, 0.8881], ["O", 0.6355, 0.667, 0.883], ["O", 0.5357, 0.4768, 0.6315], ["Al", 0.5946, 0.6628, 0.8293], ["N", 0.4685, 0.131, 0.8819], ["O", 0.1766, 0.7529, 0.8104], ["O", 0.3541, 0.8931, 0.4627], ["Al", 0.5272, 0.5424, 0.6863], ["O", 0.4298, 0.1083, 0.5659], ["O", 0.538, 0.032, 0.4883], ["N", 0.5975, 0.6229, 0.4712], ["O", 0.7442, 0.0126, 0.7663], ["O", 0.2635, 0.7694, 0.6483], ["Al", 0.5907, 0.1894, 0.8457], ["O", 0.7486, 0.9558, 0.9439], ["O", 0.896, 0.2494, 0.5599], ["O", 0.5566, 0.2755, 0.5147], ["Al", 0.7671, 0.442, 0.6632], ["Al", 0.7666, 0.2322, 0.5899], ["O", 0.9359, 0.7236, 0.5405], ["O", 0.0612, 0.4003, 0.807], ["Al", 0.0467, 0.2448, 0.5864], ["Al", 0.0915, 0.7579, 0.6635], ["O", 0.6716, 0.1153, 0.5719], ["Al", 0.618, 0.0643, 0.9191], ["Al", 0.9477, 0.2898, 0.7881], ["O", 0.8536, 0.4926, 0.544], ["O", 0.2947, 0.5202, 0.6101], ["Al", 0.7061, 0.9753, 0.6004], ["Al", 0.3034, 0.7482, 0.8445], ["O", 0.9613, 0.9358, 0.4878], ["Al", 0.0615, 0.4508, 0.6677], ["O", 0.417, 0.934, 0.6937]]}, "definitions": "The barrier for holes is the channel's valence edge less the insulator's, and that for electrons is the insulator's conduction edge less the channel's. By our own rule, the glass's valence edge passes over one filled level for every 20 anions, which in oxides usually puts it 0.2 to 0.7 eV under the highest, and with nitrogen can put it further. Its conduction edge passes over up to as many empty levels that are spread over fewer than ten atoms.", "run_times": ["r²SCAN and HSE06 on the channel's crystal in our DFT code (8 atoms): 40 s on 16 vCPUs (AMD EPYC).", "melt, quench and vibrations of the glass with PET-MAD, 6 runs (124 atoms): 1,336 to 3,092 s each on 4 vCPUs (AMD EPYC, Intel Xeon).", "r²SCAN relaxation of the glass in our DFT code, 6 runs (124 atoms): 96 to 401 s each on 16 vCPUs (AMD EPYC, Intel Xeon).", "levels of the glass in our DFT code, once with HSE06 and twice with dielectric-dependent PBE0, 6 runs (124 atoms): 102 to 258 s each on 16 vCPUs (AMD EPYC, Intel Xeon).", "melt and quench of the insulator on the channel with PET-MAD, 10 runs (249 atoms): 451 to 1,046 s each on 16 vCPUs (AMD EPYC, Intel Xeon).", "r²SCAN relaxation of the stack in our DFT code, 10 runs (249 atoms): 116 to 423 s each on 16 vCPUs (AMD EPYC, Intel Xeon)."]}